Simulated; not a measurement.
{"formula": "Na4Pt3TiO8", "space_group": "C2/m", "property": "point defect", "of": {"defect": "O vacancy", "site": ["O", "8j", 0.0395, 0.2603, 0.3245]}, "method": {"name": "DD-RSH-CAM supercell at one k-point, with the atoms held where r²SCAN left them after a search in PBEsol, and corrected for its size", "program": "VASP 6.6.1, with our DFT code for the band gap and the permittivities, and pydefect 0.10.1 for the correction", "known_error": "Seven anion vacancies' levels were 0.2 eV from measured ones on average."}, "caution": "Some of these results are doubtful; see the notes after them.", "structure": {"cell": {"a": 11.899, "b": 5.984, "c": 6.011, "beta": 114.91}, "sites": [["Na", "2a", 0, 0, 0], ["Na", "2b", 0, 0.5, 0], ["Na", "4f", 0.25, 0.25, 0.5], ["Pt", "2c", 0, 0, 0.5], ["Pt", "4e", 0.25, 0.25, 0], ["Ti", "2d", 0, 0.5, 0.5], ["O", "4i", 0.1839, 0, 0.7488], ["O", "4i", 0.3163, 0, 0.2503], ["O", "8j", 0.0395, 0.2603, 0.3245]], "relaxed_in": "r²SCAN", "starting_structure": "a calculated one from the Alexandria database"}, "values": {"host_band_gap_eV": 3.2, "stable_charges": null, "transition_levels": [{"charges": "0/-2", "above_valence_band_eV": null, "below_conduction_band_eV": null}]}, "ground_state": {"method": "r²SCAN", "program": "our DFT code", "energy_above_hull_meV_per_atom": 88, "magnetic_order": "none"}, "notes_on_the_results": {"notes": ["Charges from +2 to −2 were calculated, in a supercell of 80 atoms whose images lie 10.5 Å apart. There, at one mean-value k-point, away from Γ, VASP relaxed 13 defect structures with PBEsol, and then, with r²SCAN, the best at each charge that the defect held. A relaxation stops, often at its first step in the second functional, once it is predicted to gain under 4 meV more in the first or 8 meV in the second, and that gain is counted. One that runs out of steps may have up to 50 meV left. The size correction (after Kumagai and Oba) uses a static permittivity of 10 to 25 by axis. Of three sites it is on the one that is lowest at a charge of 0, by 0.19 and 0.27 eV in PBEsol. Its other charges were started only there, and on another site its levels may differ.", "VASP then ran DD-RSH-CAM on two of the defect's structures and on the perfect cell, with the atoms held. Those are the states that were stable in r²SCAN or might become so, and the hybrid hasn't tested any other charge. The valence-band top is the perfect cell's highest level, moved by r²SCAN's step from its k-point to the true top, and the gap of 3.2 eV is DD-RSH-CAM's by our DFT code. These values leave out spin–orbit coupling, which narrows the ground state's gap by 0.02 eV. DD-RSH-CAM's share of exact exchange falls from 100% at short range to 17% at long range, which is the inverse of the crystal's electronic permittivity, and is half way between at 0.4 Å. Where a band edge is made of d levels whose shell isn't full, DD-RSH-CAM's gap can be far too wide: by 1 to 3 eV in the monoxides from MnO to NiO (Liu et al., 2020, J. Phys.: Condens. Matter 32, 015502). In our tests it is 0.7 eV too wide in TiO₂, whose shell is empty, and in LiCoO₂, whose cobalt has no moment, it is 6.5 eV where HSE06 gives 4.2.", "The study in r²SCAN has these doubts. At a charge of −2, but for the move of the conduction-band bottom to HSE06's, electrons are bound hardly more deeply than in the perfect crystal, if at all, and may lie on the host. So that charge isn't counted. A separate search, for the crystal's doping limits, found this defect lower, with a formation energy at the valence-band top of 2.98 eV at a charge of −1, though perhaps on another site. So a stable charge or a level may be missing or wrong here. Whether a charge more negative than 0 is stable isn't known, since that turns on an energy that this method can't give. The hybrid ran only on its structures, so a level beside a charge of −2 isn't settled here either.", "As the Fermi level rises through the gap, the defect's charge seems to go from 0 to −2. (0/−2) isn't settled: at a charge of −1, its hole might trap itself in so polar a crystal, and no distortion that would trap it was calculated. Whatever that state's energy, the charges 0 and −2 cross 2.29 eV above the valence-band top and 0.91 eV below the conduction-band bottom. The charge of 0 may not be stable at all, since the state at a charge of −1 may lie lower. No positive state was found to be stable in the gap.", "Counting from the valence-band top, the study from r²SCAN's energies, in HSE06's gap of 2.2 eV, has (0/−2) unsettled at 1.66 eV. Not all of that study's levels are settled.", "At a charge of 0, its nearest Ti (at first 1.95 Å away) moves about 0.25 Å outwards, its nearest Pt (at first 2.04 Å away) moves about 0.2 Å inwards, and its 2 nearest Na (at first 2.27 to 2.30 Å away) move by under 0.05 Å on average. At a charge of −2, its nearest Ti (at first 1.95 Å away) moves about 0.35 Å outwards, its nearest Pt (at first 2.04 Å away) moves about 0.15 Å inwards, and its 2 nearest Na (at first 2.27 to 2.30 Å away) move about 0.05 Å outwards.", "At a charge of −2, DD-RSH-CAM leaves a force of 0.9 eV/Å, net of any in the perfect cell, on an atom, so that state might gain up to some tenths of an eV by relaxing.", "The remaining notes are on the crystal's structure and ground state.", "In our tests on compounds of Rh, Ir, Pd, Pt or Au with oxygen or a halogen, so narrow a gap in r²SCAN was typically 45 to 65% narrower than HSE06's, which may itself be too wide."]}, "run_times": {"this_property": ["Our DFT code, r²SCAN DFPT permittivity and Born charges with their ground state (16 atoms, 120 k-points, further k-points of its own for the field's response): 64 s on 16 vCPUs (Intel Xeon).", "Our DFT code, RPA@r²SCAN dielectric matrix at one q-point with its ground state (16 atoms, 4 k-points, 810 empty bands, 150 eV screening cutoff): 30 s on 16 vCPUs (Intel Xeon).", "Our DFT code, DD-RSH-CAM single point (16 atoms, 100 k-points): 2.2 min on 16 vCPUs (Intel Xeon).", "Our DFT code, DD-RSH-CAM's screened stand-in single point with band energies (16 atoms, 100 k-points, bands at 1 k-point): 5.7 min on 16 vCPUs (Intel Xeon).", "Our DFT code, r²SCAN single point (16 atoms, 48 k-points): 20 s on 4 vCPUs (Intel Xeon).", "Our DFT code, HSE06 single point with band energies (16 atoms, 100 k-points, bands at 1 k-point): 60 s on 16 vCPUs (AMD EPYC).", "Our DFT code, r²SCAN single point with band energies (16 atoms, 5×5×5 k-mesh, bands at 4 k-points): 26 s on 4 vCPUs (Intel Xeon).", "Our DFT code, r²SCAN DFPT Γ-point phonons, permittivity and Born charges with their ground state (16 atoms, 120 k-points, further k-points of its own for the field's response): 77 s on 16 vCPUs (AMD EPYC).", "pydefect, finite-size charge corrections, 11 runs: 2 to 3 s each on 4 vCPUs, summing to 29 s.", "Its runs, timed or not, include those on the perfect crystal, and the semilocal search for the defect's structures."]}}